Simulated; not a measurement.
{"material": "amorphous SiO₂/largely crystalline HfO₂ with an oxide layer of 50% Ca and 50% Sm", "family": "dipole layers between amorphous silica and largely crystalline hafnia", "design": {"dopant": "Sm", "codopant": "Ca", "share": 50}, "added_cations_1e14_per_cm2": {"Ca": 3.63, "Sm": 3.63}, "method": "Learned potentials made this structure. NEP89 quenched the two films, and PET-MAD relaxed them, and then, with every mass set to 25 u, melted the middle of the stack at 5000 K, held it at 3200 K for 4.5 ps, cooled it to 1400 K in 9 ps and then to 100 K, and relaxed it. r²SCAN in our DFT code at 500 eV (PAW, Γ point, dipole correction) then relaxed it for up to 12 steps, towards 0.12 eV/Å. Atoms tagged 0 stayed where the potentials put them, and those tagged 2 moved as one body. The undoped stacks' and crystalline oxides' values were calculated beforehand in our DFT code, with the same PAW files. A threshold shift is the vacuum step of a blank, which is the same stack with a layer of HfO₂, less this stack's. The learned potential is poor for open 4f shells, so it melted Y in place of Sm, and only the DFT relaxation tells the two apart. There Sm is trivalent, with its 4f electrons held in the core, so their levels are left out of the gap.", "check_against_measurements": "This method missed its check: for six elements, differences between mean shifts were 0.32 V off, where 0.25 was allowed and predicting no change gives 0.44. That supports a large change's direction, and not its size. The other quantities are unchecked. No measured shift was compared for Ca. No measured shift was compared for Sm.", "limits": "There is no silicon channel, gate metal or fixed charge, and the layer was put at the interface by hand. The potentials have no explicit long-range electrostatics. PET-MAD's energies favour large dipoles more than r²SCAN's do, so it probably exaggerates differences between layers. The slab's free faces can set its gap. The melt's height is fixed by an assumed volume for each oxide, which the added thickness mostly repeats.", "note": "This is one small glass. Its step scatters from glass to glass by 0.6 to 1.2 V, depending on the layer, so only the mean of many is a prediction. A state's shares are as our DFT code divides it among the atoms, and another division would give other shares.", "caution": "Some of these results are doubtful; see the notes after them.", "zero_of_the_shifts": "The blank only adds HfO₂ to HfO₂, which should shift nothing, yet its vacuum step lies 0.26 ± 0.05 V from that of the stack with no layer, for an unknown cause. So the zero of these shifts is unsure by about that much, and those from the blank were mostly more negative than the measured ones.", "threshold_shift_of_all_cells_V": {"mean": -0.645, "standard_error": 0.078, "cells": 128, "mean_from_the_stack_with_no_layer": -0.38}, "r2SCAN": {"vacuum_step_hafnia_less_silica_eV": -2.583, "slab_gap_eV": 3.754, "highest_filled_state_shares": {"O": 0.95, "Si": 0.03, "Hf": 0.0, "Sm": 0.01, "Ca": 0.0}, "lowest_empty_state_shares": {"O": 0.39, "Si": 0.0, "Hf": 0.61, "Sm": 0.0, "Ca": 0.0}, "threshold_shift_V": 0.66, "largest_force_left_eV_per_angstrom": 1.235, "dopants": {"Ca": {"effective_coordination_number": 4.58, "oxygen_bond_angstrom": 2.309, "share_of_its_oxygens_on_Si": 0.44, "share_of_its_oxygens_on_Hf": 0.62}, "Sm": {"effective_coordination_number": 5.61, "oxygen_bond_angstrom": 2.328, "share_of_its_oxygens_on_Si": 0.64, "share_of_its_oxygens_on_Hf": 0.41}}, "Si_O_Si_bridges": 42, "oxygens_on_one_Si": 13, "O_O_bonds": 0}, "structure_from_the_learned_potentials": {"cell_angstrom": [10.5, 10.5, 29.0], "elements": "O O O O O Si O Si O O O O Si O Si O Si O Si O O O O Si O Si Si Si O Si O O O Si O Si Si O Si Si O O Si O O Si O Si O O O O O O O Si Si O O O O Si O O O O O O Si O O Si O O O O Hf O Hf Hf Hf Hf O O O O O O O Hf O O O O O O Hf O Hf Hf O O O O O O Hf O O O O Hf O Hf O O O Hf O Hf O O O O Hf O O O O O Hf Hf Hf O O Hf Hf O O Hf O Hf Hf Hf O Sm Sm O O Ca Ca O O Sm Ca Ca O O Sm O O O", "tags": "111010001010100110011111111010010001111111010010001100111010000001000010112111222221212221211121221211112122112121212222221122122212111112112112111111111111111111", "positions_angstrom": [[3.659, 2.136, 9.939], [2.266, 7.699, 9.882], [5.942, 5.645, 11.648], [7.817, 4.798, 8.071], [8.371, 3.687, 15.224], [1.522, 1.25, 6.321], [5.402, 3.393, 7.814], [4.64, 0.647, 6.452], [6.216, 1.358, 12.928], [2.52, 8.545, 5.501], [4.064, 4.877, 9.84], [1.077, 5.396, 6.801], [4.278, 0.744, 9.5], [9.558, 6.74, 8.033], [8.636, 4.002, 6.915], [9.477, 0.949, 9.366], [2.187, 7.526, 11.481], [3.071, 0.876, 6.207], [10.462, 2.067, 8.674], [2.009, 9.016, 12.197], [0.923, 6.685, 11.968], [7.75, 6.657, 10.1], [3.604, 6.573, 15.363], [5.131, 6.148, 15.171], [8.916, 2.483, 11.452], [0.666, 9.673, 12.835], [6.343, 0.174, 11.85], [1.106, 8.886, 6.218], [8.576, 5.024, 12.105], [4.436, 5.568, 5.819], [0.708, 10.421, 5.758], [0.498, 2.87, 10.012], [4.964, 9.688, 5.818], [10.241, 6.297, 6.613], [1.336, 2.779, 5.715], [6.92, 8.38, 13.691], [4.36, 5.397, 11.38], [7.886, 0.076, 11.313], [2.41, 0.991, 14.464], [9.187, 0.942, 10.97], [3.605, 6.777, 11.799], [9.597, 4.879, 9.901], [2.011, 4.146, 6.347], [1.035, 0.048, 14.215], [1.316, 8.785, 7.845], [4.153, 4.334, 8.299], [0.393, 4.066, 12.371], [5.995, 3.208, 6.29], [0.04, 7.7, 5.835], [4.352, 5.691, 7.44], [7.81, 7.24, 12.806], [7.817, 9.293, 14.659], [7.597, 3.036, 6.184], [9.241, 5.176, 5.946], [3.059, 10.15, 9.47], [9.754, 3.9, 11.217], [7.461, 6.118, 11.618], [9.753, 3.099, 7.656], [6.101, 9.236, 12.598], [5.626, 4.54, 5.425], [3.855, 8.33, 7.74], [4.02, 8.399, 6.11], [4.667, 7.1, 5.374], [5.421, 1.825, 5.686], [1.115, 1.322, 7.866], [5.364, 0.236, 10.588], [2.792, 3.655, 7.701], [5.012, 0.698, 8.036], [2.661, 8.774, 8.762], [3.067, 4.83, 5.305], [1.637, 8.218, 16.743], [8.626, 5.834, 9.001], [5.92, 2.162, 16.055], [5.818, 5.245, 19.952], [2.245, 1.959, 23.693], [5.968, 6.02, 16.583], [4.0, 9.44, 19.524], [7.822, 5.1, 17.868], [7.494, 8.357, 23.266], [2.243, 5.771, 22.171], [0.494, 8.358, 23.269], [0.495, 3.107, 23.268], [7.495, 6.884, 21.878], [0.546, 5.668, 17.982], [0.494, 9.609, 21.684], [2.339, 0.223, 20.018], [0.495, 1.636, 21.879], [5.745, 7.212, 23.692], [0.495, 4.358, 21.686], [6.863, 4.007, 16.293], [9.242, 9.651, 23.64], [5.773, 0.27, 19.934], [0.102, 2.911, 17.756], [2.055, 1.994, 15.674], [9.243, 1.959, 23.692], [9.216, 5.491, 19.978], [3.995, 8.357, 23.27], [7.493, 1.634, 21.878], [5.768, 1.274, 17.949], [5.744, 5.77, 22.17], [9.205, 0.15, 19.998], [2.125, 3.06, 19.549], [4.687, 2.727, 18.69], [5.675, 8.221, 19.92], [2.244, 7.21, 23.695], [9.691, 8.218, 19.029], [5.743, 0.521, 22.168], [9.244, 7.21, 23.694], [9.313, 2.872, 19.876], [7.41, 7.718, 18.215], [3.992, 4.357, 21.687], [0.595, 9.532, 19.604], [7.494, 9.608, 21.682], [2.259, 6.804, 18.159], [3.992, 9.607, 21.685], [7.483, 0.046, 17.961], [2.242, 9.652, 23.643], [2.243, 0.522, 22.169], [0.494, 6.885, 21.879], [9.244, 0.522, 22.167], [5.744, 1.961, 23.693], [5.743, 4.402, 23.645], [10.422, 0.208, 11.813], [9.488, 7.134, 15.975], [7.494, 3.106, 23.269], [3.994, 1.635, 21.88], [3.842, 5.486, 18.142], [3.994, 6.883, 21.882], [7.492, 4.358, 21.685], [2.241, 4.402, 23.645], [7.748, 4.083, 19.634], [9.244, 5.771, 22.17], [9.255, 1.409, 18.196], [0.397, 0.122, 17.962], [10.281, 8.551, 13.601], [3.761, 4.178, 19.639], [5.67, 6.703, 18.487], [9.244, 4.4, 23.642], [4.153, 7.962, 17.924], [9.189, 6.642, 17.856], [5.744, 9.652, 23.642], [0.454, 4.146, 19.459], [7.478, 9.306, 19.533], [3.994, 3.106, 23.27], [2.2, 8.232, 19.561], [10.058, 9.285, 15.774], [3.583, 8.719, 15.9], [7.398, 2.668, 18.142], [2.14, 5.571, 20.045], [4.725, 2.755, 13.79], [10.448, 2.822, 15.51], [3.827, 4.208, 12.301], [4.144, 0.034, 17.763], [9.99, 6.34, 13.411], [7.491, 1.056, 14.775], [2.258, 1.544, 17.917], [3.637, 0.031, 14.806], [2.685, 1.801, 13.104], [2.276, 2.976, 11.35], [5.78, 7.511, 14.486], [5.591, 4.669, 14.662], [9.292, 0.978, 16.128]]}, "structure_after_r2SCAN": {"cell_angstrom": [10.5, 10.5, 29.0], "elements": "O O O O O Si O Si O O O O Si O Si O Si O Si O O O O Si O Si Si Si O Si O O O Si O Si Si O Si Si O O Si O O Si O Si O O O O O O O Si Si O O O O Si O O O O O O Si O O Si O O O O Hf O Hf Hf Hf Hf O O O O O O O Hf O O O O O O Hf O Hf Hf O O O O O O Hf O O O O Hf O Hf O O O Hf O Hf O O O O Hf O O O O O Hf Hf Hf O O Hf Hf O O Hf O Hf Hf Hf O Sm Sm O O Ca Ca O O Sm Ca Ca O O Sm O O O", "tags": "111010001010100110011111111010010001111111010010001100111010000001000010112111222221212221211121221211112122112121212222221122122212111112112112111111111111111111", "positions_angstrom": [[3.741, 2.206, 9.826], [2.261, 7.664, 9.851], [6.013, 5.524, 11.585], [7.817, 4.798, 8.071], [8.899, 4.306, 14.973], [1.522, 1.25, 6.321], [5.402, 3.393, 7.814], [4.64, 0.647, 6.452], [6.357, 1.274, 12.761], [2.52, 8.545, 5.501], [4.039, 4.866, 9.864], [1.077, 5.396, 6.801], [4.252, 0.751, 9.462], [9.558, 6.74, 8.033], [8.636, 4.002, 6.915], [9.482, 0.919, 9.301], [2.3, 7.494, 11.45], [3.071, 0.876, 6.207], [10.462, 2.067, 8.674], [2.1, 8.989, 12.105], [1.2, 6.531, 12.073], [7.759, 6.668, 10.08], [3.766, 6.379, 15.456], [5.273, 6.011, 15.018], [8.886, 2.394, 11.413], [0.763, 9.67, 12.722], [6.396, 0.091, 11.692], [1.106, 8.886, 6.218], [8.55, 4.905, 12.048], [4.436, 5.568, 5.819], [0.708, 10.421, 5.758], [0.429, 2.868, 10.014], [4.964, 9.688, 5.818], [10.241, 6.297, 6.613], [1.336, 2.779, 5.715], [6.893, 8.261, 13.507], [4.427, 5.448, 11.379], [7.951, -0.063, 11.204], [2.622, 1.072, 14.102], [9.217, 0.874, 10.901], [3.809, 6.908, 11.688], [9.604, 4.877, 9.901], [2.011, 4.146, 6.347], [1.322, 0.045, 14.042], [1.316, 8.785, 7.845], [4.153, 4.334, 8.299], [0.336, 3.965, 12.388], [5.995, 3.208, 6.29], [0.04, 7.7, 5.835], [4.352, 5.691, 7.44], [7.854, 7.153, 12.733], [7.616, 9.117, 14.643], [7.597, 3.036, 6.184], [9.241, 5.176, 5.946], [3.018, 10.171, 9.456], [9.715, 3.826, 11.193], [7.507, 6.036, 11.555], [9.753, 3.099, 7.656], [6.108, 9.147, 12.418], [5.626, 4.54, 5.425], [3.855, 8.33, 7.74], [4.02, 8.399, 6.11], [4.667, 7.1, 5.374], [5.421, 1.825, 5.686], [1.115, 1.322, 7.866], [5.368, 0.177, 10.491], [2.792, 3.655, 7.701], [5.012, 0.698, 8.036], [2.661, 8.774, 8.762], [3.067, 4.83, 5.305], [2.201, 8.35, 16.142], [8.626, 5.834, 9.001], [6.515, 2.124, 15.67], [6.322, 5.195, 19.644], [2.752, 1.854, 23.31], [6.453, 6.146, 16.15], [4.461, 9.35, 19.075], [8.046, 5.21, 17.627], [8.002, 8.251, 22.883], [2.75, 5.665, 21.788], [1.001, 8.252, 22.886], [1.002, 3.001, 22.885], [8.002, 6.778, 21.495], [1.144, 5.678, 17.581], [1.001, 9.503, 21.301], [2.862, 0.153, 19.634], [1.002, 1.53, 21.496], [6.253, 7.106, 23.309], [1.002, 4.253, 21.303], [7.301, 4.087, 15.964], [9.749, 9.545, 23.257], [6.284, 0.242, 19.534], [0.49, 3.044, 17.319], [2.384, 2.2, 15.232], [9.75, 1.854, 23.309], [9.752, 5.464, 19.573], [4.502, 8.251, 22.886], [8.001, 1.528, 21.495], [6.276, 1.286, 17.528], [6.251, 5.665, 21.787], [9.695, 0.012, 19.604], [2.634, 2.984, 19.072], [5.177, 2.738, 18.213], [6.11, 8.185, 19.551], [2.751, 7.104, 23.312], [10.585, 8.31, 17.95], [6.25, 0.416, 21.785], [9.751, 7.104, 23.311], [9.839, 2.834, 19.516], [8.056, 7.714, 18.095], [4.499, 4.251, 21.304], [1.151, 9.54, 19.181], [8.001, 9.502, 21.3], [2.86, 6.791, 17.387], [4.499, 9.501, 21.302], [7.98, 0.064, 17.558], [2.749, 9.546, 23.26], [2.751, 0.416, 21.786], [1.002, 6.779, 21.496], [9.751, 0.416, 21.784], [6.251, 1.855, 23.31], [6.251, 4.297, 23.262], [10.477, 0.206, 11.743], [9.942, 6.971, 15.63], [8.001, 3.0, 22.886], [4.502, 1.529, 21.496], [4.439, 5.503, 17.835], [4.501, 6.777, 21.499], [7.999, 4.252, 21.302], [2.748, 4.296, 23.262], [8.251, 4.04, 19.281], [9.752, 5.665, 21.787], [9.764, 1.471, 17.787], [0.968, 0.271, 17.609], [10.322, 8.615, 13.487], [4.258, 4.156, 19.267], [6.269, 6.662, 18.149], [9.751, 4.294, 23.259], [4.777, 7.974, 17.442], [9.728, 6.538, 17.507], [6.252, 9.546, 23.259], [1.014, 4.124, 19.063], [7.842, 9.42, 19.177], [4.501, 3.0, 22.887], [2.725, 8.2, 18.925], [10.65, 9.203, 15.82], [4.202, 8.885, 15.398], [7.903, 2.688, 17.776], [2.663, 5.432, 19.725], [4.898, 2.654, 13.618], [10.776, 2.96, 15.009], [3.853, 4.367, 12.394], [4.662, 0.029, 17.34], [10.038, 6.231, 13.455], [7.867, 0.773, 14.393], [2.815, 1.582, 17.403], [4.01, 0.35, 14.506], [2.817, 1.754, 12.678], [2.337, 3.224, 11.168], [5.611, 7.353, 14.089], [5.729, 4.529, 14.558], [9.687, 1.094, 15.763]]}, "notes_on_the_results": {"known_limit": "Where our DFT code holds a lanthanide's 4f shell in the core, it uses pslibrary's PAW files with an added f projector. That projector was set by agreement with VASP, so a repeat in VASP isn't wholly independent. "}, "run_times": ["melt and quench of 2 cells with the learned potential PET-MAD, 64 runs (162 atoms): 2,143 to 5,808 s each on 4 vCPUs (AMD EPYC, Intel Xeon).", "r²SCAN relaxation in our DFT code, 128 runs (162 atoms): 126 to 911 s each on 16 vCPUs (AMD EPYC, Intel Xeon).", "HSE06 single point in our DFT code, 4 runs (162 atoms): 661 to 1,191 s each on 16 vCPUs (AMD EPYC, Intel Xeon)."]}